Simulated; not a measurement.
{"formula": "Al2SiO5", "space_group": "Pnma", "property": "Bader charges", "method": {"name": "r²SCAN, with Bader's analysis of the density", "program": "our DFT code", "known_error": "In our tests on over 100 crystals, our DFT code's and VASP's mean charges of an element differed by 0.01 e in the median, and by about 0.3 e at most, in perchlorates, where our DFT code's match a calculation with all the electrons."}, "notes": ["A Bader charge is not an oxidation state: in a salt it's usually smaller, and in an alloy it also counts how the atoms share the space.", "Our own script averages the atoms' charges, and gives any maximum of the density on a bond between two like atoms of a non-metal or metalloid to those atoms.", "The remaining notes are on the crystal's structure and ground state.", "The gap in r²SCAN is typically 20 to 30% too narrow, by our tests."], "values": {"mean_charges_e": {"Al": 2.59, "Si": 3.33, "O": -1.7}, "mean_basin_volumes_Å3": {"Al": 3.4, "Si": 2.7, "O": 14.7}}, "structure": {"cell": {"a": 7.68, "b": 5.766, "c": 7.5}, "sites": [["Al", "4a", 0, 0, 0], ["Al", "4c", 0.1548, 0.25, 0.3574], ["Si", "4c", 0.3403, 0.25, 0.8464], ["O", "4c", 0.0018, 0.25, 0.5231], ["O", "4c", 0.0665, 0.25, 0.143], ["O", "4c", 0.4091, 0.25, 0.6399], ["O", "8d", 0.2227, 0.0142, 0.8743]], "relaxed_in": "r²SCAN", "starting_structure": "a measured one from the Crystallography Open Database"}, "ground_state": {"method": "r²SCAN", "program": "our DFT code", "energy_above_hull_meV_per_atom": 0, "magnetic_order": "none"}, "run_times": {"this_property": ["Our DFT code, r²SCAN single point with Bader charges (32 atoms, 120 k-points): 9 s on 16 vCPUs (AMD EPYC)."]}}